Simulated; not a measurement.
{"formula": "VCr2Ni9", "space_group": "P4/mmm", "property": "magnetic ground state among collinear orders", "method": {"name": "r²SCAN", "program": "dft", "known_error": "On metals of V to Ni other than oxides and halides in our tests, it told rightly whether a magnet has a net moment or is an antiferromagnet in 82 of 96, made strong magnets' net moments 14% too large on average, and gave moments to 13 of 22 that have no magnetic order. Its competing phases and elements may have used any of our builds. Put on one zero, their energies agreed within 0.13 meV per atom in nine of ten, but about one magnetic run in fifty ended in another state."}, "notes": ["The moments are spins alone, and a site's is that within a sphere whose radius is about 0.4 of its atom's shortest bond.", "A label such as Ni1 counts that element's sites, in the structure's order.", "The polarisation is averaged over about 0.1 eV.", "Moments that are too large can reverse the polarisation's sign, as they do in iron.", "r²SCAN puts the magnetic metals Cr, Fe and Co too low in energy beside many of their compounds, so one that has been made can seem unstable, most of all where that element is among its competing phases.", "In our tests r²SCAN made most magnetic metals' net moments too large, a few by over half. A weak moment can be several times too large, and even a large one may not be real."], "caution": "Some of these results are doubtful; see the notes after them.", "structure": {"cell": {"a": 3.531, "c": 10.567}, "sites": [["V", "1a", 0, 0, 0], ["Cr", "2g", 0, 0, 0.3357], ["Ni", "1c", 0.5, 0.5, 0], ["Ni", "2e", 0, 0.5, 0.5], ["Ni", "2h", 0.5, 0.5, 0.3306], ["Ni", "4i", 0, 0.5, 0.1618]], "relaxed_in": "r²SCAN", "starting_structure": "a calculated one from the Alexandria database"}, "values": {"magnetic_order": "ferromagnetic", "kind_of_order_is_decided_in_this_method": true, "net_moment_μB_per_formula_unit": 5.44, "magnetisation_T": 0.48, "site_moments_μB": {"V": 0.17, "Cr": 2.7, "Ni1": -0.05, "Ni2": -0.16, "Ni3": -0.07}, "spin_polarisation_at_fermi_level_percent": 86, "list_of_orders": [{"order": "parallel spins", "energy_meV_per_magnetic_atom": 0}, {"order": "spins opposed in none of the Cr–Cr pairs at 3.47 Å, none at 3.53 Å and all at 7.09 Å", "energy_meV_per_magnetic_atom": 11.4}, {"order": "spins opposed in all of the Cr–Cr pairs at 3.47 Å, all at 3.53 Å and all at 7.09 Å", "energy_meV_per_magnetic_atom": 50}, {"order": "spins opposed in all of the Cr–Cr pairs at 3.47 Å, all at 3.53 Å and none at 7.09 Å", "energy_meV_per_magnetic_atom": 52}]}, "ground_state": {"method": "r²SCAN", "program": "dft", "energy_above_hull_meV_per_atom": 17}, "notes_on_the_results": {"notes": ["By their coarse meshes of k-points, the list's energies can be several meV off.", "This is the lowest state found from 14 collinear starts. The list's distances and energies, per Cr, are from rougher runs with fewer k-points, on the structure relaxed from parallel spins. With the full k-points, and relaxed only where that promised a gain, the best other state lies 10.8 meV per Cr higher. The list leaves out further states, from +79 up."]}}